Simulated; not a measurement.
{"formula": "Ag2ZnBi", "space_group": "P4/mmm", "property": "plasma frequency and Fermi velocity", "method": {"name": "r²SCAN", "program": "The DFT code and BoltzTraP2 26.3.1", "known_error": "In our tests on 28 metals, its plasma frequencies missed the measured ones by 13% in the median and were mostly too high, most of all in the magnets Fe and FeSn, at 1.7 and 2.6 times the measured."}, "notes": ["BoltzTraP2 interpolated the bands from 594 irreducible k-points. The sums over the Fermi surface are at 300 K, without spin–orbit coupling. The plasma frequency is Drude's, unscreened. All electrons are taken to have one mean free path λ, which isn't calculated. Correlations that make electrons heavier are left out."], "values": {"plasma_frequency_eV": 6.94, "rms_fermi_velocity_1e5_m_per_s": 11.7, "resistivity_times_mean_free_path_1e-16_ohm_m2": 12.3, "lowest_plasma_frequency_eV": 6.62, "highest_plasma_frequency_eV": 7.09, "resistivity_times_mean_free_path_along_best_axis_1e-16_ohm_m2": 12.2, "resistivity_times_mean_free_path_along_worst_axis_1e-16_ohm_m2": 12.6}, "structure": {"cell": {"a": 3.28, "c": 7.485}, "sites": [["Ag", "2g", 0, 0, 0.1933], ["Zn", "1c", 0.5, 0.5, 0], ["Bi", "1d", 0.5, 0.5, 0.5]], "relaxed_in": "r²SCAN", "starting_structure": "a calculated one from the Alexandria database"}, "ground_state": {"method": "r²SCAN", "program": "dft", "energy_above_hull_meV_per_atom": 140, "magnetic_order": "none"}, "notes_on_the_results": {"notes": ["The plasma frequency is 7.09 eV in the ab plane and 6.62 along c, with a root mean square of 6.94. On their own k-mesh, these sums have 0.27 states per eV and atom at the Fermi level.", "The resistivity times λ is 12.2 × 10⁻¹⁶ Ω m² in the ab plane and 12.6 along c, with a harmonic mean of 12.3."]}, "run_times": {"this_property": ["r²SCAN single point with band energies, 5 runs (4 atoms, 576 k-points): from 9 s (bands at 594 k-points) to 25 s (bands at 320 k-points) on 4 vCPUs, summing to 86 s.", "BoltzTraP2, band interpolation and Boltzmann transport, 3 runs (4 atoms, 3 bands): from 8 s (105 irreducible k-points) to 9 s (594 irreducible k-points) on 4 vCPUs (AMD EPYC), summing to 25 s.", "Together these used 7.4 vCPU-minutes."]}}